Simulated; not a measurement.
{"formula": "BaCa2WN4", "space_group": "Pmn2_1", "property": "electronic permittivity and Born charges", "method": {"name": "HSE06 perturbation theory, with the ions held, on the structure from r²SCAN", "program": "dft", "known_error": "In our tests of HSE06 on 19 crystals without moments, the electronic permittivity was typically 2% from the measured one, and at worst 35% too low."}, "notes": ["The indices and the reflectance, at normal incidence, hold well below the gap and above the vibrations, and the polarisability is by Clausius and Mossotti's relation. A single permittivity is a mean over directions, and the single index and the reflectance follow from the mean electronic permittivity. The principal indices are listed lowest first, and the birefringence is their spread.", "Tensors have x along a and y in the plane of a and b, and a Born tensor is that of the atom at its site's listed position, with a row for each direction of the field. An element's sites are numbered in the structure's order.", "The structure's stability wasn't tested in HSE06.", "The values leave out spin–orbit coupling.", "The remaining notes are on the crystal's structure and ground state.", "The gap in r²SCAN is typically 20 to 30% too narrow, by our tests."], "caution": "Some of these results are doubtful; see the notes after them.", "values": {"electronic_permittivity": 4.56, "refractive_index": 2.14, "principal_refractive_indices": [2.113, 2.139, 2.156], "birefringence": 0.043, "reflectance_below_the_gap": 0.131, "electronic_polarisability_Å3_per_formula_unit": 19.1, "electronic_permittivity_tensor": [[4.65, 0, 0], [0, 4.46, 0], [0, 0, 4.58]], "born_charges_e": [{"site": "Ba", "mean": 2.64, "tensor": [[2.97, 0, 0], [0, 2.31, -0.13], [0, -0.39, 2.63]]}, {"site": "Ca", "mean": 2.35, "tensor": [[2.2, -0.28, -0.11], [0.11, 2.47, 0.11], [0.36, -0.05, 2.37]]}, {"site": "W", "mean": 3.2, "tensor": [[3.61, 0, 0], [0, 2.84, -0.26], [0, -0.15, 3.15]]}, {"site": "N1", "mean": -2.49, "tensor": [[-1.6, 0, 0], [0, -3.94, -0.28], [0, -0.47, -1.95]]}, {"site": "N2", "mean": -2.57, "tensor": [[-1.65, 0, 0], [0, -1.69, -0.17], [0, -0.15, -4.37]]}, {"site": "N3", "mean": -2.74, "tensor": [[-3.87, 1.05, -0.9], [0.84, -2.23, 0.38], [-1.0, 0.44, -2.11]]}]}, "structure": {"cell": {"a": 7.958, "b": 6.322, "c": 5.859}, "sites": [["Ba", "2a", 0, 0.1558, 0], ["Ca", "4b", 0.2452, 0.3281, 0.4891], ["W", "2a", 0, 0.8058, 0.4744], ["N", "2a", 0, 0.102, 0.5149], ["N", "2a", 0, 0.766, 0.1588], ["N", "4b", 0.195, 0.6808, 0.5943]], "relaxed_in": "r²SCAN", "starting_structure": "a calculated one from the Alexandria database"}, "ground_state": {"method": "r²SCAN", "program": "dft", "energy_above_hull_meV_per_atom": 44, "magnetic_order": "none"}, "notes_on_the_results": {"notes": ["Those differ slightly, which adds to the error of any difference between the runs, and can by itself fail a check.", "The field's k-mesh was a little too coarse. So HSE06's response is corrected by two thirds of the change that r²SCAN shows from that mesh to a converged one, since HSE06's electronic permittivity changed by about that share in our tests. Uncorrected, the mean electronic permittivity is 4.47.", "The remaining notes are on the crystal's structure and ground state.", "The crystal lies 44 meV per atom above another structure of this formula, one from the Materials Project in space group Pbca."]}, "run_times": {"this_property": ["HSE06 single point (16 atoms, 8 k-points): 12 s on 16 vCPUs (Intel Xeon).", "HSE06 DFPT permittivity and Born charges with their ground state (16 atoms, 8 k-points): 5.4 min on 16 vCPUs (Intel Xeon).", "r²SCAN DFPT permittivity and Born charges with their ground state (16 atoms, 8 k-points): 1.8 min on 4 vCPUs (Intel Xeon).", "r²SCAN DFPT permittivity and Born charges with their ground state (16 atoms, 36 k-points, further k-points of its own for the field's response): 16 s on 16 vCPUs (Intel Xeon).", "Together these used 1.7 vCPU-hours."]}}